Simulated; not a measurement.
{"formula": "CaBi4O9", "space_group": "P2/c", "property": "point defect", "of": {"defect": "O vacancy", "site": ["O", "2f", 0.5, 0.4274, 0.25]}, "method": {"name": "DD-RSH-CAM supercell at one k-point, with the atoms held where r²SCAN left them after a search in PBEsol, and corrected for its size", "program": "VASP 6.6.1, with our DFT code for the band gap and the permittivities, and pydefect 0.10.1 for the correction", "known_error": "Seven anion vacancies' levels were 0.2 eV from measured ones on average."}, "notes": ["VASP then ran DD-RSH-CAM on four of the defect's structures and on the perfect cell, with the atoms held. Those are the states that were stable in r²SCAN or might become so, and the hybrid hasn't tested any other charge. The valence-band top is the perfect cell's highest level, moved by r²SCAN's step from its k-point to the true top, and the gap of 2.8 eV is DD-RSH-CAM's by our DFT code. These values leave out spin–orbit coupling, which narrows the ground state's gap by 0.05 eV. DD-RSH-CAM's share of exact exchange falls from 100% at short range to 17% at long range, which is the inverse of the crystal's electronic permittivity, and is half way between at 0.4 Å.", "In our tests on nine oxides of Zn, Cd or main-group metals, DD-RSH-CAM's gap was always wider than the measured one, by 0.7 eV on average. So this gap may be too wide, and levels may lie nearer one edge or both than is given.", "The remaining notes are on the crystal's structure and ground state.", "The gap in r²SCAN is typically 20 to 30% too narrow, by our tests."], "caution": "Some of these results are doubtful; see the notes after them.", "structure": {"cell": {"a": 8.248, "b": 5.712, "c": 11.406, "beta": 129.98}, "sites": [["Ca", "2e", 0, 0.2399, 0.25], ["Bi", "4g", 0.202, 0.2992, 0.0497], ["Bi", "4g", 0.3882, 0.2491, 0.8541], ["O", "2f", 0.5, 0.4274, 0.25], ["O", "4g", 0.1062, 0.4219, 0.6372], ["O", "4g", 0.1792, 0.0747, 0.1744], ["O", "4g", 0.2694, 0.047, 0.9523], ["O", "4g", 0.2896, 0.4846, 0.4449]], "relaxed_in": "r²SCAN", "starting_structure": "a calculated one from the Materials Project"}, "values": {"host_band_gap_eV": 2.83, "stable_charges": null, "transition_levels": [{"charges": "+2/0", "above_valence_band_eV": null, "below_conduction_band_eV": null}, {"charges": "0/-2", "above_valence_band_eV": null, "below_conduction_band_eV": null}]}, "ground_state": {"method": "r²SCAN", "program": "our DFT code", "energy_above_hull_meV_per_atom": 26, "magnetic_order": "none"}, "notes_on_the_results": {"notes": ["From another starting structure this defect rearranged the whole cell, so a lower form exists, its energies are upper limits, and its levels may be wrong.", "Charges from +2 to −2 were calculated, in a supercell of 56 atoms whose images lie 10.0 Å apart. There, at one mean-value k-point, away from Γ, VASP relaxed 17 defect structures with PBEsol, and then, with r²SCAN, the best at each charge that the defect held. A relaxation stops, often at its first step in the second functional, once it is predicted to gain under 4 meV more in the first or 8 meV in the second, and that gain is counted. One that runs out of steps may have up to 50 meV left. The size correction (after Kumagai and Oba) uses a static permittivity of 21 to 30 by axis. Of three sites it is on the one that is lowest at a charge of 0, by 0.02 and 0.13 eV in PBEsol. Its other charges were started only there, and on another site its levels may differ. Of the five sites that O has, only three were calculated.", "As the Fermi level rises through the gap, the defect's charge seems to go from +2 to 0, then −2. (+2/0) isn't settled: at a charge of +1, its electron might trap itself in so polar a crystal, and no distortion that would trap it was calculated. Whatever that state's energy, the charges +2 and 0 cross 1.77 eV above the valence-band top and 1.06 eV below the conduction-band bottom. The charge of 0 may not be stable at all, since the state at a charge of +1 may lie lower. (0/−2) isn't settled, and came out 1.97 eV above the valence-band top and 0.86 eV below the conduction-band bottom. It takes more than one electron at once, but there the charge −1 lies 0.04 eV higher, so near that a negative U isn't shown.", "Counting from the valence-band top, the study from r²SCAN's energies, in HSE06's gap of 2.2 eV, has (+2/0) unsettled at 1.28 eV; (0/−1) at 1.56 eV; (−1/−2) at 1.94 eV. That puts (0/−1) 0.64 eV and (−1/−2) 0.26 eV below HSE06's conduction-band bottom.", "At a charge of 0, its 2 nearest Bi (at first 2.14 Å away) move by up to 0.5 Å outwards, and 4 atoms have between them formed 2 Bi–O bonds of 2.25 to 2.28 Å. At a charge of −2, its 2 nearest Bi (at first 2.14 Å away) move about 0.15 Å inwards. At a charge of +2, its 2 nearest Bi (at first 2.14 Å away) move about 0.5 Å outwards, and 4 atoms have between them formed 2 Bi–O bonds of 2.31 Å.", "At a charge of 0, DD-RSH-CAM leaves a force of 0.7 eV/Å, net of any in the perfect cell, on an atom, so that state might gain up to some tenths of an eV by relaxing.", "The remark that a lower form exists rests on a run at a charge of −4, beyond the charges that were calculated here. So a further charge may be stable, but that doesn't show a lower form at any of these."]}, "run_times": {"this_property": ["Our DFT code, r²SCAN DFPT permittivity and Born charges with their ground state (28 atoms, 48 k-points, further k-points of its own for the field's response): 31 s on 16 vCPUs (AMD EPYC).", "Our DFT code, RPA@r²SCAN dielectric matrix at one q-point with its ground state (28 atoms, 2 k-points, 1,718 empty bands, 150 eV screening cutoff): 58 s on 16 vCPUs (AMD EPYC).", "Our DFT code, DD-RSH-CAM single point (28 atoms, 48 k-points): 3.4 min on 32 vCPUs (AMD EPYC).", "Our DFT code, DD-RSH-CAM's screened stand-in single point with band energies (28 atoms, 48 k-points, bands at 2 k-points): 4.2 min on 32 vCPUs (AMD EPYC).", "Our DFT code, r²SCAN single point (28 atoms, 24 k-points): 11 s on 4 vCPUs (Intel Xeon 6975P-C).", "Our DFT code, HSE06 single point with band energies (28 atoms, 48 k-points, bands at 2 k-points): 2.9 min on 32 vCPUs (AMD EPYC).", "Our DFT code, r²SCAN single point with band energies (28 atoms, 48 k-points, bands at 4 k-points): 22 s on 4 vCPUs (AMD EPYC 9R14).", "Our DFT code, r²SCAN DFPT Γ-point phonons, permittivity and Born charges with their ground state (28 atoms, 48 k-points, further k-points of its own for the field's response): 8 s on one H100 GPU.", "pydefect, finite-size charge corrections, 19 runs: 2 s each on 4 vCPUs, summing to 38 s.", "Its runs, timed or not, include those on the perfect crystal, and the semilocal search for the defect's structures."]}}